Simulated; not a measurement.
{"material": "GaN with Ca on 8.33% of the cation sites and Nb on 4.17% of the cation sites, stress-free", "series": ["GaN with 4 X on cation sites and 2 Nb on cation sites, in a cell of 48 formula units, stress-free: the element X changes", "GaN with 2n Ca on cation sites and n Nb on cation sites, in a cell of 48 formula units, stress-free: the number n changes", "GaN with 4 Ca on cation sites and 2 X on cation sites, in a cell of 48 formula units, stress-free: the element X changes"], "method": "Plane-wave PAW DFT in our DFT code, with static nuclei, in a neutral periodic cell of 48 formula units, Ga42Ca4Nb2N48. Structures were searched with the learned potential PET-MAD, which also proposed the steps, and relaxed on r²SCAN+rVV10's forces at the k-point (¼, ¼, ¼). Values in r²SCAN, PBEsol and LDA are each relaxed again in that functional, on its own lattice, and HSE06's are single points on the r²SCAN+rVV10 structures. Energies, gaps and charges are taken on four k-points that include Γ, after a search for lower electronic states, which also tries spin in the main method, and in the others if the gap is narrow. A gap is between the last filled and the first empty level there, a defect's included. The smooth cutoff is centred at 570 eV, or 510 eV in HSE06. The cell's size and c/a are free, and it keeps its hexagonal shape. The cations are in one fixed quasi-random arrangement. Coordinations are Hoppe's effective ones, with their weighted bond lengths. The dopants' and vacancies' sites aren't searched again in the reversed state, so it can differ in energy. Uniform reversal is a climbing elastic band on which the columns of atoms along c are held in step. The atoms are otherwise free. A barrier is its top over the starting state. That top wasn't tested for a second unstable direction, so a lower way may lie beside it. The polarisation is half the charge that a reversal moves along c, by Berry phases. Those phases, and the images' and the reversed state's energies, are at (¼, ¼, ¼). The steepest slope is the field along c at which the band's own path would run downhill throughout. Nothing is relaxed in a field, so it only estimates the intrinsic coercive field. Real films switch by nuclei and moving walls, at lower fields. The free path holds no atoms, and its barrier depends on the cell's size. It was searched with PET-MAD, on which its way between the saddles rests. The other methods have only the saddle that is highest in the main one.", "known_errors": ["The checks against measurements give mean differences, for r²SCAN+rVV10 unless another method is named. Our marks were set beforehand. A value's is in brackets, and changes between compositions or stresses have to be within 50% of their size, with 80% going the right way.", "The polarisation, against the remanent one of AlScN, AlBN, AlYN, AlGdN, GaScN and ZnMgO films: 7% off on 15 values (mark 10%); the changes are 37% off; 6 of 6 go the right way. This met our marks.", "The steepest slope of a uniform reversal's energy against its polarisation, in stress-free cells, against alloy films' coercive fields: 4.0 times as large on 9 values (mark 50%). This missed our marks. In clamped AlScN it's 6 times. Films switch by nuclei and moving walls.", "That slope's relative changes, against those of coercive fields: the changes are 39% off; 12 of 14 go the right way. This met our marks.", "Barriers have no measured values. Other dopants weren't checked, nor the effects of vacancies.", "VASP's r²SCAN+rVV10 differs by 1% on 6 barriers (of 228 meV per formula unit on average).", "In undoped crystals, on 24 barriers (of 409 meV per formula unit on average), the differences from the RPA are 3% for r²SCAN+rVV10, 4% for r²SCAN, 8% for PBEsol, 4% for LDA and 2% for HSE06.", "The free path is searched twice, the second time harder, and the lower sound one is kept. ", "Our DFT code warns that the Berry phases' mesh is coarse, but 2×2×4 k-points changed 7 polarisations by 0.2% at most.", "Another quasi-random arrangement of the dopants changed 12 uniform barriers by 4% on average, and 19 meV per formula unit at most."], "starting_state": {"r²SCAN+rVV10": {"a_A": 3.24, "c_A": 5.221, "c_over_a": 1.611, "mean_u": 0.3792, "least_and_most_buckling_of_a_column_A": [0.47, 0.7], "volume_per_cation_site_A3": 23.73, "by_element": {"Ga": {"coordination": 3.9, "bond_A": 1.951, "bader_charge_e": 1.65}, "Ca": {"coordination": 4.0, "bond_A": 2.251, "bader_charge_e": 1.45}, "Nb": {"coordination": 3.8, "bond_A": 1.943, "bader_charge_e": 2.35}, "N": {"coordination": 3.8, "bond_A": 1.958, "bader_charge_e": -1.67}}}, "gap_eV": {"r²SCAN+rVV10": 1.94, "HSE06": 2.84}}, "uniform_reversal": {"by the layered hexagonal structure": {"motion": "Each buckled layer flattens, and buckles the other way.", "barrier_meV_per_formula_unit": {"r²SCAN+rVV10": 373.0, "r²SCAN": 381.0, "PBEsol": 350.0, "LDA": 360.8, "HSE06": 378.4}, "polarisation_uC_per_cm2": {"r²SCAN+rVV10": 126.6, "r²SCAN": 126.0, "PBEsol": 126.4, "LDA": 128.9}, "steepest_slope_as_a_field_there_and_back_MV_per_cm": {"r²SCAN+rVV10": [33.0, 33.9], "r²SCAN": [33.0, 33.7], "PBEsol": [31.1, 32.1], "LDA": [31.9, 33.0]}, "reversed_state's_energy_meV_per_formula_unit": {"r²SCAN+rVV10": 4.6, "r²SCAN": 4.6, "PBEsol": 3.8, "LDA": 4.1}, "r²SCAN+rVV10": {"anions'_mean_travel_against_the_cations_A": 1.258, "effective_charge_of_an_anion_over_that_travel_e": -2.98, "images": {"charge_switched_uC_per_cm2": [0.0, 6.0, 16.1, 32.8, 58.3, 91.3, 128.5, 163.2, 194.8, 220.1, 236.9, 247.1, 253.1], "energy_meV_per_formula_unit": [0.0, 16.6, 65.5, 142.6, 241.3, 334.2, 373.3, 338.5, 251.0, 152.3, 73.4, 22.2, 4.6], "largest_force_left_eV_per_A": 0.04}}, "top": {"r²SCAN+rVV10": {"a_A": 3.374, "c_A": 4.68, "c_over_a": 1.387, "mean_u": 0.5011, "least_and_most_buckling_of_a_column_A": [-0.01, 0.01], "volume_per_cation_site_A3": 23.07, "by_element": {"Ga": {"coordination": 3.7, "bond_A": 1.96, "bader_charge_e": 1.69}, "Ca": {"coordination": 4.7, "bond_A": 2.273, "bader_charge_e": 1.43}, "Nb": {"coordination": 3.9, "bond_A": 1.967, "bader_charge_e": 2.38}, "N": {"coordination": 3.6, "bond_A": 1.969, "bader_charge_e": -1.69}}}, "gap_eV": {"r²SCAN+rVV10": 1.73, "HSE06": 2.52}}}}, "lowest_free_path_found": {"search": "PET-MAD relaxed 10 paths, towards 1 reversed state. The one that was kept, by its r²SCAN+rVV10 top, began as the route by the layered hexagonal structure, taken by single columns. It has 22 high summits in PET-MAD, of which r²SCAN+rVV10 refined 1.", "barrier_meV_per_formula_unit": {"r²SCAN+rVV10": 96.9, "r²SCAN": 91.8, "PBEsol": 91.1, "LDA": 97.4, "HSE06": 89.7}, "r²SCAN+rVV10": {"barrier_eV_per_cell": 4.65, "barrier_over_the_lowest_uniform_one": 0.26, "columns_at_the_top": {"under a fifth of the way": 10, "on their way": 1, "over four fifths of the way": 13}}, "top": {"r²SCAN+rVV10": {"a_A": 3.251, "c_A": 5.295, "c_over_a": 1.629, "mean_u": 0.5125, "least_and_most_buckling_of_a_column_A": [-0.71, 0.74], "volume_per_cation_site_A3": 24.24, "by_element": {"Ga": {"coordination": 3.9, "bond_A": 1.946, "bader_charge_e": 1.66}, "Ca": {"coordination": 4.1, "bond_A": 2.273, "bader_charge_e": 1.46}, "Nb": {"coordination": 3.9, "bond_A": 1.947, "bader_charge_e": 2.37}, "N": {"coordination": 3.7, "bond_A": 1.952, "bader_charge_e": -1.67}}}, "gap_eV": {"r²SCAN+rVV10": 1.86, "HSE06": 2.75}}}, "changes": {"from": "GaN, stress-free", "the barrier to uniform reversal by the layered hexagonal structure, in meV per formula unit": {"r²SCAN+rVV10": -117.2, "r²SCAN": -114.4, "PBEsol": -118.1, "LDA": -126.2, "HSE06": -111.3, "methods_agree_on_the_sign": "yes"}, "the barrier on the lowest free path found, in meV per formula unit": {"r²SCAN+rVV10": -29.3, "r²SCAN": -28.2, "PBEsol": -27.4, "LDA": -29.2, "HSE06": -26.7, "methods_agree_on_the_sign": "yes"}, "the polarisation that reverses by the layered hexagonal structure, in μC/cm²": {"r²SCAN+rVV10": -7.6, "r²SCAN": -7.5, "PBEsol": -7.3, "LDA": -7.7, "methods_agree_on_the_sign": "yes"}}, "r²SCAN+rVV10_structure_at_the_top_by_the_layered_hexagonal_structure": {"cell_A": [[10.122, 0.0, 0.0], [0.0, 11.688, 0.0], [0.0, 0.0, 9.36]], "fractional_positions": {"Ga": "0.0030 0.0008 0.9705; 0.1684 0.2499 0.9684; 0.0033 0.1614 0.2154; 0.1651 0.4151 0.2222; 0.9937 0.9999 0.4686; 0.1600 0.2495 0.4692; 0.9984 0.1675 0.7238; 0.1541 0.4130 0.7145; 0.0013 0.4983 0.9755; 0.1660 0.7547 0.9817; 0.0058 0.6674 0.2133; 0.1688 0.9197 0.2251; 0.9916 0.4985 0.4634; 0.1568 0.7517 0.4583; 0.9971 0.6619 0.7260; 0.1613 0.9201 0.7143; 0.3327 0.0006 0.9682; 0.5004 0.2452 0.9642; 0.3340 0.1705 0.2208; 0.4971 0.4114 0.2194; 0.5092 0.2479 0.4736; 0.3316 0.1627 0.7171; 0.3311 0.5006 0.9768; 0.5008 0.7554 0.9601; 0.3312 0.6673 0.2246; 0.4976 0.9205 0.2249; 0.5088 0.7533 0.4819; 0.5050 0.9229 0.7150; 0.6677 0.9975 0.9717; 0.8333 0.2466 0.9776; 0.6655 0.1583 0.2144; 0.6762 0.9979 0.4674; 0.8336 0.2454 0.4623; 0.6721 0.1600 0.7249; 0.8387 0.4134 0.7230; 0.6658 0.5009 0.9468; 0.8385 0.7533 0.9631; 0.8374 0.9176 0.2144; 0.6732 0.4990 0.4930; 0.8388 0.7517 0.4759; 0.6767 0.6733 0.7217; 0.8377 0.9192 0.7243", "Ca": "0.3332 0.0025 0.4708; 0.4944 0.4118 0.7174; 0.3310 0.4971 0.4579; 0.8256 0.4140 0.2190", "Nb": "0.3236 0.6746 0.7172; 0.6620 0.6724 0.2176", "N": "0.0045 0.9971 0.2124; 0.1644 0.2504 0.2138; 0.9995 0.1617 0.4738; 0.1413 0.4084 0.4738; 0.9982 0.0019 0.7281; 0.1669 0.2478 0.7253; 0.0008 0.1670 0.9669; 0.1687 0.4161 0.9639; 0.0150 0.5089 0.2085; 0.1702 0.7524 0.2188; 0.9983 0.6627 0.4730; 0.1440 0.9089 0.4744; 0.9972 0.5005 0.7325; 0.1569 0.7526 0.7233; 0.0018 0.6693 0.9677; 0.1670 0.9163 0.9666; 0.3334 0.0011 0.2115; 0.5037 0.2468 0.2079; 0.3339 0.1916 0.4646; 0.5248 0.4086 0.4576; 0.3313 0.9956 0.7287; 0.5025 0.2255 0.7296; 0.3318 0.1658 0.9751; 0.4996 0.4185 0.9773; 0.3313 0.5026 0.2122; 0.4920 0.7533 0.2194; 0.3336 0.6912 0.4853; 0.5232 0.9105 0.4749; 0.3043 0.5169 0.7232; 0.5089 0.7509 0.7230; 0.3345 0.6718 0.9589; 0.5002 0.9171 0.9664; 0.6659 0.9923 0.2126; 0.8343 0.2265 0.2234; 0.6692 0.1598 0.4689; 0.8325 0.4143 0.4796; 0.6741 0.9957 0.7281; 0.8326 0.2483 0.7178; 0.6694 0.1630 0.9719; 0.8300 0.4146 0.9628; 0.6402 0.5186 0.2148; 0.8405 0.7484 0.2203; 0.6717 0.6663 0.4624; 0.8356 0.9142 0.4622; 0.6840 0.5134 0.7242; 0.8383 0.7546 0.7201; 0.6688 0.6721 0.9777; 0.8363 0.9158 0.9779"}}, "run_times": ["one route's r²SCAN+rVV10 relaxations and elastic bands in our DFT code, with starts and steps from PET-MAD (96 atoms): 840 s on 8 vCPUs (AMD EPYC 9755).", "a search for paths with PET-MAD, and its r²SCAN+rVV10 saddles in our DFT code, 2 runs (96 atoms): 2,556 to 5,296 s each on 16 vCPUs (AMD EPYC 9755, Intel Xeon 6975P-C).", "r²SCAN+rVV10 single points in our DFT code, with a search for lower electronic states and Bader charges (96 atoms): 1,009 s on 8 vCPUs (AMD EPYC 9755).", "the phases, bands and saddle relaxed again in r²SCAN, in our DFT code, with steps from PET-MAD (96 atoms): 893 s on 8 vCPUs (AMD EPYC 9755).", "r²SCAN single points in our DFT code, with a search for lower electronic states (96 atoms): 516 s on 8 vCPUs (AMD EPYC 9755).", "the phases, bands and saddle relaxed again in PBEsol, in our DFT code, with steps from PET-MAD (96 atoms): 621 s on 8 vCPUs (AMD EPYC 9755).", "PBEsol single points in our DFT code, with a search for lower electronic states (96 atoms): 116 s on 8 vCPUs (AMD EPYC 9755).", "the phases, bands and saddle relaxed again in LDA, in our DFT code, with steps from PET-MAD (96 atoms): 494 s on 8 vCPUs (AMD EPYC 9755).", "LDA single points in our DFT code, with a search for lower electronic states (96 atoms): 95 s on 8 vCPUs (AMD EPYC 9755).", "HSE06 single points in our DFT code, with a search for lower electronic states (96 atoms): 45 s on one H100.", "r²SCAN+rVV10 single points in our DFT code, with a search for lower electronic states and Berry phases (96 atoms): 1,136 s on 8 vCPUs (AMD EPYC 9755).", "r²SCAN single points in our DFT code, with a search for lower electronic states and Berry phases (96 atoms): 683 s on 8 vCPUs (AMD EPYC 9755).", "PBEsol single points in our DFT code, with a search for lower electronic states and Berry phases (96 atoms): 163 s on 8 vCPUs (AMD EPYC 9755).", "LDA single points in our DFT code, with a search for lower electronic states and Berry phases (96 atoms): 140 s on 8 vCPUs (AMD EPYC 9755)."]}